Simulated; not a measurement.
{"formula": "Pu2Se3", "space_group": "Pnma", "property": "electric field gradients and quadrupole couplings", "method": {"name": "r²SCAN+rVV10", "program": "dft", "known_error": "In our tests on 74 crystals, none a known magnet or with a U, 83 quadrupole couplings lay typically 10% from the measured ones, but small ones can be far off, and in four salts with nearly degenerate d orbitals Fe's Mössbauer splittings were mostly 1.6 to 3 times too large."}, "notes": ["The gradients are for atoms at rest. Vzz is the tensor's principal value of largest size. A site's number counts its element's sites in the structure's order.", "Spin–orbit coupling is left out, which can move the gradients at and beside Pu. In our tests it moved some heavy elements' by next to nothing, and Bi's in Bi₂Se₃ by over half.", "The gradients are those of the magnetic state, whose order, uneven filling of the orbitals or slight distortion can give a site a gradient or an asymmetry that the structure's symmetry forbids. Where it makes a site's atoms differ, the largest is given.", "The remaining notes are on the crystal's structure and ground state.", "A partly filled 5f shell has several states in r²SCAN, and a calculation can end in one that is up to 0.1 eV per atom above the lowest, with another gap and another ranking of the magnetic orders.", "r²SCAN puts the filled 5f levels of plutonium too high and the empty ones too low, which can close a gap, and then makes its magnetic order unreliable.", "r²SCAN+rVV10 can give a metal moments that are too large, or that the real one lacks, and can choose the wrong order."], "caution": "Some of these results are doubtful; see the notes after them.", "values": {"sites": {"Pu1": {"Vzz_1e21_V_per_m2": null}, "Pu2": {"Vzz_1e21_V_per_m2": null}, "Se1": {"Vzz_1e21_V_per_m2": -5.01, "asymmetry": 0.33, "Vzz_axis": "towards a neighbouring Pu"}, "Se2": {"Vzz_1e21_V_per_m2": 4.48, "asymmetry": 0.11, "Vzz_axis": "at 84° to its shortest bond (to Pu)"}, "Se3": {"Vzz_1e21_V_per_m2": -2.54, "asymmetry": 0.35, "Vzz_axis": "towards a neighbouring Pu"}}}, "structure": {"cell": {"a": 11.268, "b": 4.092, "c": 11.104}, "sites": [["Pu", "4c", 0.0072, 0.25, 0.1863], ["Pu", "4c", 0.1894, 0.25, 0.5081], ["Se", "4c", 0.1211, 0.25, 0.9466], ["Se", "4c", 0.2707, 0.25, 0.1998], ["Se", "4c", 0.4491, 0.25, 0.8716]], "relaxed_in": "r²SCAN+rVV10", "starting_structure": "a calculated one from the Materials Project"}, "ground_state": {"method": "r²SCAN+rVV10", "program": "dft", "energy_above_hull_meV_per_atom": 0, "magnetic_order": "ferromagnetic", "kind_of_order_is_decided_in_this_method": false}, "notes_on_the_results": {"notes": ["In 10²¹ V/m², Vzz comes out as −5.24 (asymmetry 0.49) at Pu1 and −19.0 (asymmetry 0.94) at Pu2. That isn't given as a value, since the f shell may be partly filled, and this calculation can't be relied on for which of its orbitals are filled.", "By Löwdin's projections, Se1's p orbital along the axis of Vzz holds 1.51 electrons, and the two across it 1.47 each on average; Se2's p orbital along the axis of Vzz holds 1.47 electrons, and the two across it 1.51 each on average; Se3's p orbital along the axis of Vzz holds 1.51 electrons, and the two across it 1.48 each on average. These counts move charge from anions to cations, so they compare only between sites with like neighbours, and to about 0.03 electron. In our tests an imbalance of under 0.2 electron followed the gradient poorly.", "Where the asymmetry is near 1, Vzz's sign and axis say little.", "The remaining notes are on the crystal's structure and ground state.", "The ground state's moments on plutonium are the spins alone, without the orbital moments that spin–orbit coupling brings. The real moments on plutonium, and their order, may be quite different, or they may vanish.", "The magnetic order is undecided, since the lowest states are too close to rank with confidence.", "The ground state's bands, in r²SCAN+rVV10, touch or overlap only slightly, and that functional can close a real gap.", "Spin–orbit coupling takes the ground state's density of states at the Fermi level from 0.05 to 0.37 per eV per atom."]}, "run_times": {"this_property": ["r²SCAN+rVV10 single point with electric field gradients, 2 runs (20 atoms, spin-polarised): 5.0 min (192 k-points) and 7.3 min (352 k-points) on 16 vCPUs (AMD EPYC).", "r²SCAN+rVV10 single point (20 atoms, 192 k-points, spin-polarised): 5.5 min on 16 vCPUs (AMD EPYC).", "Together these used 4.7 vCPU-hours."]}}